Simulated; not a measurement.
{"formula": "CsCeBeS4", "space_group": "P2_1/m", "property": "band gap", "method": {"name": "HSE06, without phonons or spin–orbit coupling", "program": "dft", "known_error": "In our tests HSE06 closed several narrow gaps, of up to 0.3 eV, and an optical one of 0.75 eV. A zero can also be false where the real crystal has a lower symmetry."}, "notes": ["The calculation keeps the crystal's symmetry, so it could miss a gap that needs orbitals or charges to order, or atoms to pair.", "The remaining notes are on the crystal's structure and ground state.", "r²SCAN leaves the 4f electron of trivalent Ce at the Fermi level, which can make an insulator a metal. A partly filled 4f shell has several states in r²SCAN, and a calculation can end in one that is up to 0.1 eV per atom above the lowest."], "values": {"band_gap_eV": 0.0}, "structure": {"cell": {"a": 6.723, "b": 5.504, "c": 9.601, "beta": 104.25}, "sites": [["Cs", "2e", 0.2376, 0.25, 0.0362], ["Ce", "2e", 0.262, 0.25, 0.5549], ["Be", "2e", 0.7451, 0.25, 0.6616], ["S", "2e", 0.5533, 0.25, 0.7967], ["S", "2e", 0.6016, 0.25, 0.4419], ["S", "4f", 0.0086, 0.0062, 0.3059]], "relaxed_in": "r²SCAN+rVV10", "starting_structure": "a calculated one from the Alexandria database"}, "ground_state": {"method": "r²SCAN+rVV10", "program": "dft", "energy_above_hull_meV_per_atom": 84, "band_gap_eV": 0.0, "magnetic_order": "none"}, "run_times": {"this_property": ["HSE06 single point with band energies (14 atoms, 50 k-points, bands at 10 k-points): 7.2 min on 16 vCPUs (Intel Xeon).", "HSE06 single point (14 atoms, 50 k-points): 2.6 min on 16 vCPUs (Intel Xeon).", "Together these used 2.6 vCPU-hours."]}}